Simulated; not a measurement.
{"formula": "Co2TiSi", "space_group": "Fm-3m", "property": "relaxed structure and ground state", "method": {"name": "rev-vdW-DF2", "program": "VASP 6.6.1", "in_general": "The crystal is relaxed with density functional theory in VASP, a plane-wave PAW code, using rev-vdW-DF2, a nonlocal van der Waals functional, with spin. DFT starts from a learned potential's guess (PET-MAD or PET-OMat) where that lies near the starting structure, and from the starting structure too where the guess goes far. A few collinear magnetic orders are tried wherever a moment survives, and the relaxation keeps the starting symmetry unless such an order lowers it. All this is at 0 K, for perfectly ordered crystals, without zero-point energy, spin–orbit coupling or a Hubbard U. VASP gives the energies, forces and stresses, and our own optimiser moves the atoms and the cell, with the stress corrected for the finite cutoff.", "caveats": ["This functional's exchange is a GGA's, which makes a magnetic insulator's gap far too narrow, or closes it. In our test rev-vdW-DF2 gave NiCl₂ 1.0 eV, where HSE06 gave 4.2."]}, "notes": ["This functional's exchange is a GGA's, which makes a magnetic insulator's gap far too narrow, or closes it. In our test rev-vdW-DF2 gave NiCl₂ 1.0 eV, where HSE06 gave 4.2."], "structure": {"cell": {"a": 5.72}, "sites": [["Co", "8c", 0.25, 0.25, 0.25], ["Ti", "4a", 0, 0, 0], ["Si", "4b", 0.5, 0.5, 0.5]], "relaxed_in": "rev-vdW-DF2", "starting_structure": "a calculated one from the Materials Project", "before_relaxation": {"space_group": "Fm-3m", "cell": {"a": 5.716}, "sites": [["Co", "8c", 0.25, 0.25, 0.25], ["Ti", "4a", 0, 0, 0], ["Si", "4b", 0.5, 0.5, 0.5]]}}, "values": {"volume_Å3_per_atom": 11.7, "density_g_per_cm3": 6.88, "formation_energy_eV_per_atom": -0.671, "band_gap_eV": 0.0, "magnetic_order": "ferromagnetic", "net_spin_moment_μB_per_formula_unit": 1.99, "largest_atomic_spin_moment_μB": 1.0}, "notes_on_the_results": {"notes": ["Relaxed Co₂TiSi: space group Fm-3m, 4 atoms in the primitive cell, 11.70 Å³ per atom, 6.88 g/cm³", "Neighbours: Co has 4 Si at 2.48 Å, 4 Ti at 2.48 Å and 6 Co at 2.86 Å. Ti has 8 Co at 2.48 Å and 6 Si at 2.86 Å. Si has 8 Co at 2.48 Å and 6 Ti at 2.86 Å.", "Formation energy: −0.671 eV per atom, from ferromagnetic hcp Co (space group P6_3/mmc), ω-Ti (space group P6/mmm; rev-vdW-DF2 puts this form 11 meV per atom lower than hcp Ti) and Si (space group Fd-3m).", "Magnetism: ferromagnetic, with a net moment of 1.99 μB per formula unit (μ₀M = 0.495 T). The moments within atomic spheres, whose radii are about 0.4 of each atom's shortest bond and so grow with it, are Co 1.00 μB.", "This is the lowest state found from eight collinear starts. On the structure relaxed from parallel spins, rougher runs with fewer k-points give the states these energies in meV per Co, by the share of Co–Co pairs that are opposed: parallel, 0; 1/6 at 2.86 Å, +35; half at 2.86 Å (0.6 μB on Co), +47; half at 2.86 Å (0.5 μB on Co), +64. With each relaxed and with the full k-points, the best other state of this shape (2/3 at 2.86 Å) lies 57 meV per Co higher. An order that turns over less often, as with two layers up and two down, or unevenly, as with one spin in four, lies closer to parallel spins, at +27 meV per Co with the full k-points, but isn't counted as the best other state. At least one more order whose period is longer than the shortest in its direction lies closer too, and isn't counted either. The list leaves out further states, from +64 up.", "Band gap (rev-vdW-DF2): none, so it is a metal. The density of states at the Fermi level, averaged over about 0.1 eV, is 0.31 per eV per atom. Its spin polarisation is 71%, in favour of the majority spin. It is a half-metal: the minority spin has a gap of 0.69 eV, with the Fermi level 0.62 eV above the gap's lower edge. But the average reaches an edge of that gap, so the polarisation isn't a half-metal's 100% in the other spin, and the crystal may only be near one."]}, "run_times": {"this_calculation": ["VASP, rev-vdW-DF2 single point, 11 runs: from 17 s (4 atoms, 5×5×5 k-mesh, spin-polarised, light settings) to 5.5 min (8 atoms, 486 k-points, spin-polarised) on 16 vCPUs, summing to 21 min.", "VASP, rev-vdW-DF2 single point, 2 runs (16 atoms, spin-polarised): 3.0 min (128 k-points, light settings) and 8.7 min (256 k-points) on 32 vCPUs (AMD EPYC).", "The learned potential PET-OMat, finite-difference Hessian to precondition DFT's relaxation, 8 runs: from 8 s (4 atoms) to 10 s (16 atoms) on 4 vCPUs (AMD EPYC), summing to 70 s.", "VASP, rev-vdW-DF2 relaxation, 7 runs (spin-polarised): from 1.8 min (4 atoms, 432 k-points, 3 steps) to 16 min (8 atoms, 216 k-points, 8 steps) on 16 vCPUs, summing to 61 min.", "VASP, rev-vdW-DF2 relaxation (16 atoms, 128 k-points, spin-polarised, 5 steps): 18 min on 32 vCPUs (Intel Xeon).", "VASP, rev-vdW-DF2 single point with band energies (4 atoms, 13×13×13 k-mesh, bands at 107 k-points, spin-polarised): 1.9 min on 16 vCPUs (AMD EPYC).", "Together these used 38 vCPU-hours."]}}